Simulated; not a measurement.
{"formula": "Ag3CuS2", "space_group": "I4_1/amd", "property": "relaxed structure and ground state", "method": {"name": "revPBE", "program": "dft", "in_general": "The crystal is relaxed with density functional theory in a plane-wave PAW code, using revPBE, a GGA functional, with spin. DFT starts from a learned potential's guess (PET-MAD or PET-OMat) where that lies near the starting structure, and from the starting structure too where the guess goes far. A few collinear magnetic orders are tried wherever a moment survives, and the relaxation keeps the starting symmetry unless such an order lowers it. All this is at 0 K, for perfectly ordered crystals, without zero-point energy, spin–orbit coupling, a Hubbard U or long-range dispersion forces."}, "values": {"volume_Å3_per_atom": 20.72, "density_g_per_cm3": 6.03, "formation_energy_eV_per_atom": -0.041, "band_gap_eV": 0.28, "least_direct_gap_eV": 0.28, "magnetic_order": "none"}, "structure": {"origin_choice": 2, "cell": {"a": 9.32, "c": 11.453}, "sites": [["Ag", "8c", 0, 0, 0], ["Ag", "16g", 0.3131, 0.5631, 0.875], ["Cu", "8e", 0, 0.25, 0.2189], ["S", "16h", 0, 0.0159, 0.2151]], "relaxed_in": "revPBE", "starting_structure": "a measured one from the Crystallography Open Database", "before_relaxation": {"space_group": "I4_1/amd", "origin_choice": 2, "cell": {"a": 8.671, "c": 11.757}, "sites": [["Ag", "8c", 0, 0, 0], ["Ag", "16g", 0.3119, 0.5619, 0.875], ["Cu", "8e", 0, 0.25, 0.2153], ["S", "16h", 0, 0.001, 0.2125]]}}, "measured": ["Measured at an unlisted temperature: a = 8.671 Å and c = 11.757 Å (Baker et al., Australian Journal of Chemistry, 1992; COD 9012598). The relaxed volume is 12.5% larger. In the measured cell, the relaxed fractional coordinates put every atom within 0.14 Å of its measured place. One Ag atom's 6 nearest S in the measured crystal lie at a mean of 2.90 Å, and in the relaxed one the same atoms lie at a mean of 3.11 Å. Either the calculation or the measurement may be at fault, since published coordinates are often much less sure than the cell."], "notes_on_the_results": {"notes": ["Relaxed Ag₃CuS₂: space group I4_1/amd, 24 atoms in the primitive cell, 20.72 Å³ per atom, 6.03 g/cm³", "Neighbours: Ag1 has 2 S at 2.47 Å (180° apart) and 4 Ag at 3.30 Å. Ag2 has 4 S (2 at 2.57 and 2 at 3.13 Å, the nearest two 138° apart), 2 Cu at 3.04 Å and 4 Ag (2 at 3.10 and 2 at 3.30 Å). Cu has 2 S at 2.18 Å (178° apart) and 4 Ag at 3.04 Å. S has 1 Cu at 2.18 Å and 5 Ag (1 at 2.47, 2 at 2.57 and 2 at 3.13 Å). The shortest Cu–Cu distance is 3.58 Å.", "Formation energy: −0.041 eV per atom, from fcc Ag (space group Fm-3m), fcc Cu (space group Fm-3m) and orthorhombic S₈ (space group Fddd).", "Magnetism: no moments survive from a start with parallel spins.", "Band gap (revPBE): 0.28 eV, direct, at Γ."]}, "run_times": {"this_calculation": ["revPBE single point, 5 runs (24 atoms): from 12 s (3×3×3 k-mesh, spin-polarised) to 53 s (128 k-points) on 4 vCPUs, summing to 2.1 min.", "revPBE relaxation, 2 runs (24 atoms, 75 k-points): 7 s (2 steps) and 12 s (9 steps) on 16 vCPUs (AMD EPYC).", "revPBE single point with band energies (24 atoms, 72 k-points, bands at 34 k-points): 9 s on 16 vCPUs (AMD EPYC).", "revPBE single point with band energies (24 atoms, 72 k-points, bands at 3 k-points): 20 s on 4 vCPUs (Intel Xeon).", "Together these used 17 vCPU-minutes."]}}